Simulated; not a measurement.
{"formula": "Ti2InC", "space_group": "P6_3/mmc", "property": "the optical frequencies, with the atoms that move in each", "method": {"name": "lattice dynamics at Γ, starting from the crystal as relaxed in vdW-DF2", "program": "VASP 6.6.1", "run_in": "vdW-DF2", "as_run": ["VASP calculated the vibrations at Γ from displacements in vdW-DF2, for the relaxed crystal."], "in_general": "The harmonic frequencies at the zone centre of the primitive cell are calculated in the ground state's own method and magnetic order, for a metal or an insulator. They leave out the longitudinal shift, anharmonicity and the rest of the zone, so they can't show that a crystal is stable. Against 15 or more crystals' measurements, r²SCAN's and HSE06's highest frequency was typically 2 or 3% off, more if soft. Our DFT code gives the force constants, or VASP the forces on displaced atoms, from which our own scripts take them. The scripts impose the crystal's symmetry and the acoustic sum rule, and find the modes."}, "notes": ["VASP calculated the vibrations at Γ from displacements in vdW-DF2, for the relaxed crystal."], "values": {"lowest_optical_vibration_at_Γ_in_cm⁻¹": 58, "highest_vibration_at_Γ_without_the_longitudinal_shift_in_cm⁻¹": 567}, "structure": {"cell": {"a": 3.211, "c": 14.411}, "sites": [["Ti", "4f", "1/3", "2/3", 0.5776], ["In", "2c", "1/3", "2/3", 0.25], ["C", "2a", 0, 0, 0]], "relaxed_in": "vdW-DF2", "starting_structure": "a calculated one from the Materials Project"}, "notes_on_the_results": {"notes": ["Optical vibrations at Γ in cm⁻¹, each with the element that has the largest share of its kinetic energy: 58 (×2, 100% In), 75 (×2, 90% Ti), 85 (×2, 48% In), 117 (98% In), 133 (90% Ti), 179 (48% In), 233 (×2, 100% Ti), 236 (×2, 100% Ti), 333 (100% Ti), 344 (98% Ti), 510 (90% C), 521 (90% C), 564 (×2, 89% C), 567 (×2, 90% C).", "Each element's frequency in cm⁻¹, if one of its atoms moved in every primitive cell, all in step, with the other atoms held, as a root mean square over sites and directions: Ti 238, In 87 and C 521. That leaves out the forces between an atom and its own copies, the nearest 3.2 Å away, so an atom that moved alone could be far faster. The root mean square of all the frequencies at Γ, with the three acoustic ones as zero, is 313 cm⁻¹."]}, "run_times": {"this_calculation": ["VASP, vdW-DF2 forces in one displaced cell for Γ phonons, 5 runs (8 atoms, 900 k-points): 4.5 to 13 min each on 16 vCPUs, summing to 52 min."]}}